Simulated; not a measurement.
{"formula": "Li2Te", "space_group": "Fm-3m", "property": "relaxed structure and ground state", "method": {"name": "optB86b-vdW", "program": "VASP 6.6.1", "in_general": "The crystal is relaxed with density functional theory in VASP, a plane-wave PAW code, using optB86b-vdW, a nonlocal van der Waals functional, with spin. DFT starts from a learned potential's guess (PET-MAD or PET-OMat) where that lies near the starting structure, and from the starting structure too where the guess goes far. A few collinear magnetic orders are tried wherever a moment survives, and the relaxation keeps the starting symmetry unless such an order lowers it. All this is at 0 K, for perfectly ordered crystals, without zero-point energy, spin–orbit coupling or a Hubbard U. VASP gives the energies, forces and stresses, and our own optimiser moves the atoms and the cell, with the stress corrected for the finite cutoff.", "caveats": ["Spin–orbit coupling, which is left out, may narrow this gap. In our tests on 257 tellurides, pooled over methods from PBE and r²SCAN to hybrids and G₀W₀, it took 0.2 eV off the gap in the median, and up to 0.6."]}, "values": {"volume_Å3_per_atom": 22.78, "density_g_per_cm3": 3.44, "formation_energy_eV_per_atom": -1.058, "band_gap_eV": 2.49, "least_direct_gap_eV": 3.21, "magnetic_order": "none"}, "structure": {"cell": {"a": 6.49}, "sites": [["Li", "8c", 0.25, 0.25, 0.25], ["Te", "4a", 0, 0, 0]], "relaxed_in": "optB86b-vdW", "starting_structure": "a measured one from the Crystallography Open Database", "before_relaxation": {"space_group": "Fm-3m", "cell": {"a": 6.504}, "sites": [["Li", "8c", 0.25, 0.25, 0.25], ["Te", "4a", 0, 0, 0]]}}, "measured": ["Measured at an unlisted temperature: a = 6.504 Å (Zintl et al., Zeitschrift für Elektrochemie und angewandte physikalische Chemie 40, 588, 1934; COD 1010875). Cells that old were often given in kX units, and so may be 0.2% too short. The relaxed volume is 0.6% smaller."], "notes_on_the_results": {"notes": ["Relaxed Li₂Te: space group Fm-3m, 3 atoms in the primitive cell, 22.78 Å³ per atom, 3.44 g/cm³", "Neighbours: Li has 4 Te at 2.81 Å [LiTe₄ tetrahedron]. Te has 8 Li at 2.81 Å [TeLi₈ cube]. The shortest Li–Li distance is 3.24 Å.", "Formation energy: −1.058 eV per atom, from bcc Li (space group Im-3m) and trigonal Te (space group P3_121).", "Magnetism: no moments survive from a start with parallel spins.", "Band gap (optB86b-vdW): 2.49 eV, indirect, from Γ to X. The least direct gap is 3.21 eV, at Γ. Spin–orbit coupling, which is left out, may narrow this gap. In our tests on 257 tellurides, pooled over methods from PBE and r²SCAN to hybrids and G₀W₀, it took 0.2 eV off the gap in the median, and up to 0.6."]}, "run_times": {"this_calculation": ["VASP, optB86b-vdW single point, 2 runs (3 atoms): 9 s (7×7×7 k-mesh) and 10 s (4×4×4 k-mesh, spin-polarised, light settings) on 16 vCPUs (AMD EPYC).", "The learned potential PET-OMat, finite-difference Hessian to precondition DFT's relaxation (3 atoms): 10 s on 4 vCPUs (AMD EPYC).", "VASP, optB86b-vdW relaxation (3 atoms, 4×4×4 k-mesh, 2 steps): 14 s on 16 vCPUs (AMD EPYC).", "VASP, optB86b-vdW single point with band energies (3 atoms, 5×5×5 k-mesh, bands at 65 k-points): 21 s on 16 vCPUs (Intel Xeon).", "Together these used 15 vCPU-minutes."]}}